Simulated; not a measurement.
{"material": "CrB on 3C-SiC(001)", "family": "contacts to silicon carbide", "design": {"semiconductor": "3C-SiC", "face": "(001)", "contact": "CrB"}, "name": "CrB on 3C-SiC(001)", "semiconductor": "3C-SiC", "semiconductor_face": "(001)", "contact": "CrB", "contact_structure": "relaxed from COD 9008948", "contact_space_group": "Cmcm", "spin": "none, so any magnetic order is left out", "terminating_element": null, "segregated_element": null, "method": "Periodic cells of alternating semiconductor and contact, each with two interfaces and its own orientation of the contact, which takes the strain. The learned potential PET-MAD chose each cell's endings and arrangement. Our DFT code then relaxed all but the semiconductor's middle in r²SCAN (PAW, 480 eV). A barrier joins r²SCAN's Fermi level to the bulk's HSE06 band edges through the electrostatic potential in that middle, with spin–orbit coupling in the valence edge. It and the interface energy are means of the cell's two interfaces. The interface energy is against the bulk semiconductor and the strained contact, whose strain energy is the learned potential's, at the chemical potentials given, which are in the middle of any range that is left free, and against the pure element for any added atoms. That with no reservoir has each cell at the potentials that favour it least, of those that the two crystals allow. A relaxation has settled once its forces are under 0.12 eV/Å and the next step promises under 0.03 eV, or once they are under 0.35 eV/Å and two steps have gained under 0.03 eV.", "check_against_measurements": {"summary": "This method failed its comparison with measurements on such contacts. Against 8 published barriers of cleanly laid or reacted contacts on bare 6H-SiC, it was 0.39 eV off (root mean square), and 0.18 eV too high on average. Seven more, on oxygen-covered 3C-SiC, were 0.71 eV too low. Over all 15, the difference between two contacts was 0.51 eV off, which is worse than the 0.41 eV of predicting none, and had the right sign in only 12 of 23 pairs that differ by 0.2 eV or more. Most compounds, and interface energies, are unchecked. The calculated gaps are 0.11 to 0.14 eV under the measured ones in Hara's thesis (Kyoto University). So these values are this method's, and aren't known to be a real contact's.", "properties": {}}, "notes": ["with one cell, the barrier is that of the arrangement found, and another search could give a different one", "every interface is clean and at 0 K; the search lets the outer 3 to 4 Å of each crystal mix, which for a reactive metal can take up most or all of the contact, as that may be only 11 Å thick", "the search is short and can miss the lowest arrangement, and the barriers have no image lowering or band bending", "the k-mesh is shifted to leave out the zone's centre, so states at a band's very edge aren't sampled; a negative barrier means that the Fermi level lies in the band, and its size is rough", "VASP supplied the band edges' small steps from the k-mesh to the true extrema, and the spin–orbit shift"], "electron_barrier_eV": 0.48, "hole_barrier_eV": 1.75, "hse06_band_gap_eV": 2.22, "interface_energy_J_per_m2": 2.96, "interface_energy_with_no_reservoir_J_per_m2": 3.26, "values_are": "means over the cells", "cells_without_a_result": 0, "barrier_standard_error_eV": 0.27, "barrier_standard_error_is": "from the 0.27 eV by which such a contact's cells usually scatter", "chemical_potentials_against_the_elements_eV": {"Si": -0.36, "C": -0.36, "Cr": -0.54, "B": -0.54}, "cells": [{"contact_face": "(010)", "contact_strains_percent": [0.1, -0.1], "area_angstrom2": 75.8, "formula": "C72B64Cr64Si80", "electron_barrier_eV": 0.48, "hole_barrier_eV": 1.75, "interface_energy_J_per_m2": 2.96, "rough_electron_barriers_at_the_semiconductors_upper_and_lower_faces_from_the_field_in_its_middle_eV": [0.58, 0.37], "k_mesh": [4, 4, 1], "largest_force_eV_per_angstrom": 0.082, "relaxation_settled": true, "thickest_mixed_layer_angstrom": 0.1, "contact_atoms": 128, "contact_atoms_over_3.6_angstrom_from_the_semiconductors": 87, "structure_from_the_learned_potential": {"lattice_angstrom": [[6.157, 6.157, 0.0], [-6.157, 6.157, 0.0], [0.257, -1.699, 35.682]], "species": ["B", "B", "B", "B", "B", "B", "B", "B", "B", "Cr", "Cr", "Cr", "Cr", "Cr", "Cr", "Cr", "Cr", "Cr", "Cr", "Cr", "Cr", "Cr", "Cr", "Cr", "Cr", "Cr", "Cr", "B", "B", "B", "B", "B", "B", "B", "B", "B", "Si", "Si", "Si", "Si", "Si", "Si", "Si", "Si", "C", "C", "C", "C", "C", "C", "C", "C", "Si", "Si", "Si", "Si", "Si", "Si", "Si", "Si", "C", "C", "C", "C", "C", "C", "C", "C", "Si", "Si", "Si", "Si", "Si", "Si", "Si", "Si", "C", "C", "C", "C", "C", "C", "C", "C", "Si", "Si", "Si", "Si", "Si", "Si", "Si", "Si", "C", "C", "C", "C", "C", "C", "C", "C", "Si", "Si", "Si", "Si", "Si", "Si", "Si", "Si", "C", "C", "C", "C", "C", "C", "C", "C", "Si", "Si", "Si", "Si", "Si", "Si", "Si", "Si", "C", "C", "C", "C", "C", "C", "C", "C", "Si", "Si", "Si", "Si", "Si", "Si", "Si", "Si", "C", "C", "C", "C", "C", "C", "C", "C", "Si", "Si", "Si", "Si", "Si", "Si", "Si", "Si", "C", "C", "C", "C", "C", "C", "C", "C", "Si", "Si", "Si", "Si", "Si", "Si", "Si", "Si", "C", "C", "C", "C", "C", "C", "C", "C", "Si", "Si", "Si", "Si", "Si", "Si", "Cr", "Si", "Si", "B", "Cr", "Cr", "Cr", "Cr", "Cr", "Cr", "Cr", "Cr", "Cr", "B", "B", "B", "B", "B", "B", "B", "B", "B", "B", "B", "B", "B", "B", "B", "B", "B", "B", "Cr", "Cr", "Cr", "Cr", "Cr", "Cr", "Cr", "Cr", "Cr", "Cr", "Cr", "Cr", "Cr", "Cr", "Cr", "Cr", "Cr", "Cr", "B", "B", "B", "B", "B", "B", "B", "B", "B", "B", "B", "B", "B", "B", "B", "B", "B", "B", "Cr", "Cr", "Cr", "Cr", "Cr", "Cr", "Cr", "Cr", "Cr", "Cr", "Cr", "Cr", "Cr", "Cr", "Cr", "Cr", "Cr", "Cr", "B", "B", "B", "B", "B", "B", "B", "B", "B"], "cartesian_positions_angstrom": [[-0.004, 9.237, -14.879], [-2.051, 3.079, -14.856], [2.044, 3.081, -14.856], [-4.108, 5.137, -14.853], [-2.056, 7.18, -14.852], [2.055, 7.181, -14.852], [4.094, 5.137, -14.851], [-0.006, 5.133, -14.843], [-0.001, 1.028, -14.843], [-2.057, 9.237, -14.294], [2.048, 9.239, -14.294], [-0.004, 3.081, -14.278], [2.034, 5.131, -14.264], [4.115, 7.188, -14.264], [-4.121, 7.187, -14.265], [-2.044, 5.132, -14.264], [-0.004, 11.291, -14.211], [-0.004, 7.186, -14.21], [-0.004, 9.24, -12.699], [2.051, 3.081, -12.614], [-2.06, 3.081, -12.614], [-4.124, 5.081, -12.583], [2.033, 7.24, -12.582], [-2.039, 7.238, -12.581], [4.118, 5.08, -12.581], [-0.002, 1.082, -12.407], [-0.003, 5.079, -12.404], [-0.005, 3.08, -12.221], [-2.068, 9.238, -12.19], [2.057, 9.239, -12.192], [2.09, 5.146, -12.142], [-4.066, 7.172, -12.142], [-2.1, 5.145, -12.139], [4.058, 7.173, -12.138], [-0.003, 7.238, -11.85], [-0.005, 11.24, -11.851], [1.391, 7.662, -10.372], [1.392, 10.82, -10.374], [-1.397, 7.662, -10.37], [-1.397, 10.819, -10.37], [-1.278, 1.497, -10.339], [1.276, 1.499, -10.341], [-1.28, 4.668, -10.338], [1.277, 4.669, -10.339], [-1.515, 3.083, -9.317], [1.513, 3.084, -9.318], [1.513, 9.242, -9.309], [-1.516, 9.24, -9.306], [-4.627, 6.162, -9.221], [1.53, 6.163, -9.22], [4.626, 6.161, -9.218], [-1.531, 6.163, -9.218], [3.075, 9.24, -8.227], [-3.078, 9.24, -8.227], [3.077, 6.16, -8.173], [-3.079, 6.161, -8.173], [-0.0, 9.241, -8.171], [-0.001, 3.083, -8.156], [0.0, 12.313, -8.125], [-0.0, 6.167, -8.124], [-3.08, 7.714, -7.102], [3.077, 4.608, -7.101], [-3.078, 4.608, -7.102], [3.079, 7.713, -7.102], [-0.0, 7.715, -7.067], [0.001, 10.766, -7.066], [-0.0, 1.551, -7.065], [-0.001, 4.614, -7.064], [-1.546, 10.769, -5.991], [1.545, 7.706, -5.991], [-1.546, 7.706, -5.991], [-4.611, 4.612, -5.99], [1.546, 4.614, -5.989], [-1.547, 4.614, -5.988], [-4.611, 7.705, -5.989], [4.61, 7.705, -5.989], [-1.543, 3.08, -4.896], [-1.544, 6.16, -4.906], [-4.614, 6.159, -4.906], [1.542, 3.081, -4.896], [1.543, 6.16, -4.906], [1.542, 9.237, -4.896], [-1.543, 9.238, -4.896], [4.614, 6.158, -4.906], [0.0, 0.0, -3.81], [0.0, 3.079, -3.81], [-3.079, 3.079, -3.81], [-3.079, 6.157, -3.81], [3.079, 3.079, -3.81], [3.079, 6.157, -3.81], [0.0, 6.157, -3.81], [0.0, 9.236, -3.81], [0.0, 1.539, -2.721], [0.0, 4.618, -2.721], [-3.079, 4.618, -2.721], [-3.079, 7.696, -2.721], [3.079, 4.618, -2.721], [3.079, 7.696, -2.721], [0.0, 7.696, -2.721], [0.0, 10.775, -2.721], [1.539, 10.775, -1.633], [1.539, 1.539, -1.633], [4.618, 7.696, -1.633], [-1.539, 4.618, -1.633], [-1.539, 7.696, -1.633], [4.618, 4.618, -1.633], [1.539, 4.618, -1.633], [1.539, 7.696, -1.633], [-4.618, 6.157, -0.544], [1.539, 3.079, -0.544], [-1.539, 3.079, -0.544], [-1.539, 6.157, -0.544], [-1.539, 9.236, -0.544], [4.618, 6.157, -0.544], [1.539, 6.157, -0.544], [1.539, 9.236, -0.544], [-3.079, 3.079, 0.544], [-3.079, 6.157, 0.544], [0.0, 0.0, 0.544], [0.0, 3.079, 0.544], [0.0, 6.157, 0.544], [0.0, 9.236, 0.544], [3.079, 3.079, 0.544], [3.079, 6.157, 0.544], [-3.079, 4.618, 1.633], [-3.079, 7.696, 1.633], [0.0, 1.539, 1.633], [0.0, 4.618, 1.633], [0.0, 7.696, 1.633], [0.0, 10.775, 1.633], [3.079, 4.618, 1.633], [3.079, 7.696, 1.633], [4.618, 7.696, 2.721], [-1.539, 4.618, 2.721], [-4.618, 4.618, 2.721], [1.539, 1.539, 2.721], [1.539, 4.618, 2.721], [1.539, 7.696, 2.721], [-1.539, 7.696, 2.721], [4.618, 4.618, 2.721], [-1.539, 3.079, 3.81], [-1.539, 6.157, 3.81], [-4.618, 6.157, 3.81], [1.539, 3.079, 3.81], [1.539, 6.157, 3.81], [1.539, 9.236, 3.81], [-1.539, 9.236, 3.81], [4.618, 6.157, 3.81], [0.005, -0.002, 4.899], [0.0, 3.072, 4.892], [-3.074, 3.075, 4.908], [-3.08, 6.162, 4.911], [3.078, 3.076, 4.892], [3.077, 6.155, 4.889], [-0.0, 6.156, 4.894], [-0.003, 9.232, 4.901], [3.082, 7.676, 5.992], [3.077, 4.618, 5.976], [0.019, 1.541, 5.988], [-0.004, 7.684, 5.992], [0.005, 4.616, 5.983], [-0.023, 10.774, 5.994], [-3.067, 4.621, 6.009], [-3.088, 7.715, 6.007], [1.522, 10.753, 7.061], [1.548, 4.571, 7.044], [4.641, 7.663, 7.062], [1.534, 7.649, 7.079], [-1.541, 7.727, 7.085], [-1.502, 4.64, 7.103], [4.583, 4.646, 7.097], [1.533, 1.558, 7.114], [-1.502, 3.043, 8.104], [1.523, 9.178, 8.131], [-4.659, 6.147, 8.148], [-1.581, 6.215, 8.162], [-1.549, 9.273, 8.167], [1.542, 6.105, 8.158], [4.639, 6.166, 8.188], [1.558, 3.099, 8.253], [3.096, 9.183, 9.12], [-3.136, 6.033, 9.155], [0.022, 9.325, 9.271], [0.016, 12.13, 9.295], [-0.078, 3.097, 9.332], [3.154, 3.164, 9.383], [1.428, 5.055, 9.63], [3.533, 6.443, 9.779], [-0.642, 6.501, 9.825], [-2.89, 4.485, 10.421], [1.263, 2.433, 11.334], [-0.757, 4.471, 11.351], [1.19, 10.618, 11.354], [3.313, 4.482, 11.358], [3.321, 8.558, 11.368], [-0.73, 8.501, 11.369], [-2.79, 6.466, 11.389], [1.308, 6.496, 11.421], [5.388, 6.518, 11.434], [-2.818, 8.559, 11.942], [-4.879, 6.518, 11.946], [1.3, 4.456, 11.974], [-0.782, 2.409, 11.976], [1.283, 8.564, 11.975], [-0.806, 10.612, 11.988], [-0.763, 6.503, 12.06], [3.348, 6.517, 12.059], [-2.84, 4.453, 12.098], [-3.849, 7.539, 12.954], [0.262, 3.43, 12.962], [-1.805, 9.576, 12.96], [0.254, 11.642, 12.988], [2.279, 9.585, 13.018], [4.365, 7.55, 13.021], [0.257, 7.553, 13.021], [2.317, 5.476, 13.022], [-1.787, 5.478, 13.041], [2.311, 3.428, 13.628], [0.267, 1.39, 13.64], [0.24, 9.594, 13.642], [0.271, 5.475, 13.645], [-3.862, 5.495, 13.652], [-1.791, 3.431, 13.657], [-1.808, 7.541, 13.659], [2.31, 7.548, 13.664], [4.363, 5.481, 13.662], [0.254, 7.54, 15.278], [2.308, 5.483, 15.277], [-1.799, 9.589, 15.267], [-1.797, 5.486, 15.281], [0.258, 3.433, 15.266], [-3.849, 7.539, 15.265], [2.305, 9.592, 15.277], [4.365, 7.538, 15.279], [0.255, 11.644, 15.269], [0.255, 5.485, 15.896], [2.308, 3.432, 15.891], [-1.799, 7.538, 15.899], [-1.797, 3.433, 15.898], [0.256, 1.381, 15.895], [-3.851, 5.486, 15.898], [2.307, 7.537, 15.901], [4.359, 5.485, 15.901], [0.252, 9.592, 15.896], [1.28, 6.511, 16.917], [3.333, 4.458, 16.915], [-0.773, 8.565, 16.916], [-0.77, 4.459, 16.917], [1.282, 2.407, 16.91], [-2.825, 6.513, 16.914], [3.334, 8.564, 16.915], [5.387, 6.512, 16.915], [1.279, 10.617, 16.918], [1.281, 4.458, 17.537], [-2.825, 8.565, 17.534], [-0.773, 6.513, 17.538], [-0.769, 2.409, 17.535], [-4.877, 6.514, 17.535], [-2.824, 4.461, 17.538], [3.334, 6.512, 17.537], [-0.773, 10.618, 17.537], [1.281, 8.566, 17.537], [1.278, 6.505, 19.172], [3.332, 4.46, 19.171], [-0.771, 8.571, 19.172], [-0.768, 4.461, 19.176], [1.278, 2.411, 19.165], [-2.827, 6.509, 19.166], [3.336, 8.568, 19.166], [5.387, 6.509, 19.166], [1.276, 10.616, 19.176], [1.275, 4.462, 19.805], [-2.831, 8.568, 19.786], [-0.769, 6.502, 19.792], [-0.772, 2.409, 19.791], [-4.879, 6.51, 19.791], [-2.825, 4.46, 19.797], [3.337, 6.508, 19.787], [-0.768, 10.614, 19.805], [1.275, 8.574, 19.791]]}, "structure_relaxed_in_r2scan": {"lattice_angstrom": [[6.157, 6.157, 0.0], [-6.157, 6.157, 0.0], [0.233, -1.667, 35.681]], "species": ["B", "B", "B", "B", "B", "B", "B", "B", "B", "Cr", "Cr", "Cr", "Cr", "Cr", "Cr", "Cr", "Cr", "Cr", "Cr", "Cr", "Cr", "Cr", "Cr", "Cr", "Cr", "Cr", "Cr", "B", "B", "B", "B", "B", "B", "B", "B", "B", "Si", "Si", "Si", "Si", "Si", "Si", "Si", "Si", "C", "C", "C", "C", "C", "C", "C", "C", "Si", "Si", "Si", "Si", "Si", "Si", "Si", "Si", "C", "C", "C", "C", "C", "C", "C", "C", "Si", "Si", "Si", "Si", "Si", "Si", "Si", "Si", "C", "C", "C", "C", "C", "C", "C", "C", "Si", "Si", "Si", "Si", "Si", "Si", "Si", "Si", "C", "C", "C", "C", "C", "C", "C", "C", "Si", "Si", "Si", "Si", "Si", "Si", "Si", "Si", "C", "C", "C", "C", "C", "C", "C", "C", "Si", "Si", "Si", "Si", "Si", "Si", "Si", "Si", "C", "C", "C", "C", "C", "C", "C", "C", "Si", "Si", "Si", "Si", "Si", "Si", "Si", "Si", "C", "C", "C", "C", "C", "C", "C", "C", "Si", "Si", "Si", "Si", "Si", "Si", "Si", "Si", "C", "C", "C", "C", "C", "C", "C", "C", "Si", "Si", "Si", "Si", "Si", "Si", "Si", "Si", "C", "C", "C", "C", "C", "C", "C", "C", "Si", "Si", "Si", "Si", "Si", "Si", "Cr", "Si", "Si", "B", "Cr", "Cr", "Cr", "Cr", "Cr", "Cr", "Cr", "Cr", "Cr", "B", "B", "B", "B", "B", "B", "B", "B", "B", "B", "B", "B", "B", "B", "B", "B", "B", "B", "Cr", "Cr", "Cr", "Cr", "Cr", "Cr", "Cr", "Cr", "Cr", "Cr", "Cr", "Cr", "Cr", "Cr", "Cr", "Cr", "Cr", "Cr", "B", "B", "B", "B", "B", "B", "B", "B", "B", "B", "B", "B", "B", "B", "B", "B", "B", "B", "Cr", "Cr", "Cr", "Cr", "Cr", "Cr", "Cr", "Cr", "Cr", "Cr", "Cr", "Cr", "Cr", "Cr", "Cr", "Cr", "Cr", "Cr", "B", "B", "B", "B", "B", "B", "B", "B", "B"], "cartesian_positions_angstrom": [[-0.001, 9.237, -14.901], [-2.054, 3.078, -14.886], [2.054, 3.078, -14.888], [-4.1, 5.128, -14.857], [-2.057, 7.186, -14.856], [2.061, 7.182, -14.857], [4.095, 5.131, -14.858], [-0.001, 5.133, -14.838], [0.001, 1.024, -14.839], [-2.048, 9.236, -14.291], [2.048, 9.236, -14.291], [0.0, 3.078, -14.27], [2.047, 5.122, -14.228], [4.11, 7.192, -14.228], [-4.114, 7.19, -14.233], [-2.044, 5.122, -14.232], [-0.004, 11.274, -14.203], [0.006, 7.198, -14.203], [0.0, 9.235, -12.7], [2.052, 3.078, -12.661], [-2.052, 3.079, -12.66], [-4.129, 5.077, -12.566], [2.031, 7.232, -12.564], [-2.03, 7.236, -12.565], [4.126, 5.081, -12.565], [0.002, 1.062, -12.437], [-0.0, 5.095, -12.437], [0.001, 3.078, -12.216], [-2.047, 9.234, -12.191], [2.047, 9.236, -12.19], [2.099, 5.125, -12.104], [-4.06, 7.187, -12.105], [-2.097, 5.127, -12.103], [4.058, 7.189, -12.104], [0.001, 7.248, -11.873], [-0.0, 11.222, -11.874], [1.396, 7.655, -10.359], [1.396, 10.812, -10.361], [-1.394, 7.656, -10.36], [-1.396, 10.813, -10.36], [-1.274, 1.476, -10.329], [1.276, 1.474, -10.328], [-1.274, 4.68, -10.328], [1.274, 4.679, -10.329], [-1.513, 3.078, -9.326], [1.514, 3.077, -9.326], [1.512, 9.234, -9.298], [-1.51, 9.234, -9.299], [-4.639, 6.148, -9.2], [1.521, 6.162, -9.199], [4.638, 6.15, -9.2], [-1.518, 6.162, -9.198], [3.08, 9.234, -8.228], [-3.078, 9.234, -8.229], [3.08, 6.154, -8.168], [-3.078, 6.157, -8.169], [0.0, 9.235, -8.162], [0.0, 3.077, -8.156], [0.0, 12.301, -8.103], [0.001, 6.169, -8.103], [-3.08, 7.711, -7.1], [3.075, 4.6, -7.099], [-3.075, 4.603, -7.102], [3.08, 7.709, -7.1], [0.002, 7.714, -7.054], [0.002, 10.756, -7.053], [-0.001, 1.55, -7.059], [-0.0, 4.605, -7.06], [-1.548, 10.765, -5.989], [1.549, 7.705, -5.986], [-1.547, 7.706, -5.988], [-4.607, 4.609, -5.988], [1.546, 4.609, -5.987], [-1.547, 4.61, -5.987], [-4.61, 7.703, -5.988], [4.609, 7.702, -5.987], [-1.543, 3.078, -4.895], [-1.544, 6.158, -4.905], [-4.613, 6.156, -4.905], [1.543, 3.077, -4.895], [1.544, 6.157, -4.905], [1.544, 9.236, -4.894], [-1.544, 9.235, -4.894], [4.613, 6.154, -4.905], [0.0, 0.0, -3.81], [0.0, 3.079, -3.81], [-3.079, 3.079, -3.81], [-3.079, 6.157, -3.81], [3.079, 3.079, -3.81], [3.079, 6.157, -3.81], [0.0, 6.157, -3.81], [0.0, 9.236, -3.81], [0.0, 1.539, -2.721], [0.0, 4.618, -2.721], [-3.079, 4.618, -2.721], [-3.079, 7.696, -2.721], [3.079, 4.618, -2.721], [3.079, 7.696, -2.721], [0.0, 7.696, -2.721], [0.0, 10.775, -2.721], [1.539, 10.775, -1.633], [1.539, 1.539, -1.633], [4.618, 7.696, -1.633], [-1.539, 4.618, -1.633], [-1.539, 7.696, -1.633], [4.618, 4.618, -1.633], [1.539, 4.618, -1.633], [1.539, 7.696, -1.633], [-4.618, 6.157, -0.544], [1.539, 3.079, -0.544], [-1.539, 3.079, -0.544], [-1.539, 6.157, -0.544], [-1.539, 9.236, -0.544], [4.618, 6.157, -0.544], [1.539, 6.157, -0.544], [1.539, 9.236, -0.544], [-3.079, 3.079, 0.544], [-3.079, 6.157, 0.544], [0.0, 0.0, 0.544], [0.0, 3.079, 0.544], [0.0, 6.157, 0.544], [0.0, 9.236, 0.544], [3.079, 3.079, 0.544], [3.079, 6.157, 0.544], [-3.079, 4.618, 1.633], [-3.079, 7.696, 1.633], [0.0, 1.539, 1.633], [0.0, 4.618, 1.633], [0.0, 7.696, 1.633], [0.0, 10.775, 1.633], [3.079, 4.618, 1.633], [3.079, 7.696, 1.633], [4.618, 7.696, 2.721], [-1.539, 4.618, 2.721], [-4.618, 4.618, 2.721], [1.539, 1.539, 2.721], [1.539, 4.618, 2.721], [1.539, 7.696, 2.721], [-1.539, 7.696, 2.721], [4.618, 4.618, 2.721], [-1.539, 3.079, 3.81], [-1.539, 6.157, 3.81], [-4.618, 6.157, 3.81], [1.539, 3.079, 3.81], [1.539, 6.157, 3.81], [1.539, 9.236, 3.81], [-1.539, 9.236, 3.81], [4.618, 6.157, 3.81], [0.001, -0.002, 4.898], [0.002, 3.078, 4.893], [-3.076, 3.078, 4.91], [-3.076, 6.162, 4.909], [3.077, 3.08, 4.891], [3.077, 6.161, 4.894], [0.001, 6.16, 4.899], [-0.004, 9.237, 4.905], [3.077, 7.685, 5.995], [3.072, 4.619, 5.964], [0.01, 1.541, 5.973], [-0.006, 7.691, 5.994], [0.011, 4.618, 5.982], [-0.028, 10.777, 5.996], [-3.064, 4.621, 6.01], [-3.082, 7.714, 5.99], [1.521, 10.759, 7.059], [1.554, 4.589, 7.054], [4.641, 7.678, 7.058], [1.528, 7.66, 7.093], [-1.546, 7.741, 7.086], [-1.493, 4.646, 7.1], [4.565, 4.648, 7.096], [1.533, 1.549, 7.078], [-1.485, 3.056, 8.118], [1.523, 9.197, 8.135], [-4.672, 6.157, 8.127], [-1.583, 6.222, 8.155], [-1.565, 9.281, 8.188], [1.532, 6.101, 8.156], [4.611, 6.182, 8.172], [1.565, 3.074, 8.213], [3.103, 9.22, 9.113], [-3.148, 6.082, 9.136], [0.015, 9.406, 9.286], [-0.008, 12.143, 9.268], [-0.018, 3.036, 9.323], [3.12, 3.12, 9.401], [1.39, 5.116, 9.695], [3.491, 6.462, 9.756], [-0.654, 6.52, 9.812], [-2.913, 4.525, 10.414], [1.212, 2.462, 11.364], [-0.786, 4.501, 11.367], [1.193, 10.652, 11.378], [3.281, 4.503, 11.36], [3.291, 8.592, 11.373], [-0.747, 8.542, 11.381], [-2.819, 6.52, 11.38], [1.279, 6.504, 11.394], [5.359, 6.561, 11.423], [-2.844, 8.6, 11.949], [-4.905, 6.558, 11.972], [1.268, 4.484, 11.996], [-0.814, 2.442, 11.996], [1.259, 8.596, 11.985], [-0.825, 10.644, 11.97], [-0.781, 6.533, 12.044], [3.32, 6.547, 12.034], [-2.863, 4.492, 12.081], [-3.875, 7.58, 12.957], [0.222, 3.468, 12.983], [-1.825, 9.612, 12.961], [0.226, 11.677, 12.979], [2.259, 9.616, 13.012], [4.33, 7.581, 13.016], [0.233, 7.581, 13.018], [2.297, 5.508, 13.015], [-1.815, 5.518, 13.029], [2.286, 3.457, 13.632], [0.244, 1.422, 13.643], [0.222, 9.629, 13.638], [0.243, 5.512, 13.648], [-3.88, 5.529, 13.65], [-1.823, 3.466, 13.655], [-1.838, 7.571, 13.647], [2.275, 7.573, 13.656], [4.335, 5.51, 13.649], [0.229, 7.57, 15.27], [2.285, 5.521, 15.268], [-1.823, 9.622, 15.262], [-1.819, 5.517, 15.274], [0.233, 3.456, 15.263], [-3.871, 7.571, 15.256], [2.282, 9.63, 15.272], [4.341, 7.57, 15.276], [0.229, 11.68, 15.264], [0.233, 5.517, 15.903], [2.285, 3.465, 15.899], [-1.822, 7.57, 15.901], [-1.82, 3.464, 15.906], [0.231, 1.413, 15.902], [-3.875, 5.519, 15.903], [2.283, 7.57, 15.903], [4.337, 5.516, 15.904], [0.231, 9.624, 15.899], [1.259, 6.543, 16.914], [3.31, 4.489, 16.914], [-0.796, 8.596, 16.91], [-0.792, 4.49, 16.918], [1.26, 2.437, 16.91], [-2.847, 6.544, 16.911], [3.31, 8.596, 16.914], [5.364, 6.543, 16.914], [1.257, 10.649, 16.916], [1.258, 4.488, 17.534], [-2.849, 8.596, 17.53], [-0.794, 6.54, 17.536], [-0.793, 2.441, 17.539], [-4.897, 6.544, 17.532], [-2.846, 4.493, 17.535], [3.313, 6.54, 17.532], [-0.792, 10.646, 17.536], [1.255, 8.599, 17.534], [1.254, 6.53, 19.176], [3.311, 4.491, 19.185], [-0.79, 8.609, 19.174], [-0.788, 4.495, 19.192], [1.254, 2.442, 19.177], [-2.846, 6.537, 19.166], [3.312, 8.598, 19.168], [5.366, 6.535, 19.179], [1.25, 10.641, 19.191], [1.259, 4.487, 19.819], [-2.85, 8.601, 19.785], [-0.796, 6.535, 19.79], [-0.793, 2.444, 19.797], [-4.899, 6.535, 19.794], [-2.846, 4.49, 19.813], [3.314, 6.536, 19.786], [-0.794, 10.649, 19.822], [1.26, 8.603, 19.789]]}}], "notes_on_the_results": {"notes": ["the search could add or remove atoms at the chemical potentials given, as if from a reservoir, and the interface energy includes what that gained; had the two crystals been their only source, with pure elements left over, the same cells would give 3.26 J/m², or less if those elements reacted in turn"]}, "run_times": ["structure search with the learned potential PET-MAD, 6 runs (126 to 280 atoms): 491 to 1,624 s each on 16 vCPUs (AMD EPYC, Intel Xeon).", "r²SCAN relaxation in our DFT code (280 atoms): 366 s on 16 vCPUs (AMD EPYC).", "r²SCAN single point in our DFT code (280 atoms): 2,274 s on 16 vCPUs (AMD EPYC)."]}